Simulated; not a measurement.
{"formula": "Mn7SiO12", "space_group": "I4_1/acd", "property": "the elastic constants, and the bulk, shear and Young's moduli, in a hybrid", "method": {"name": "small strains in a hybrid, starting from the crystal as relaxed in r²SCANh", "program": "dft", "run_in": "r²SCANh", "as_run": ["The DFT code strained the relaxed crystal in r²SCANh. Its stresses aren't corrected for its coarse k-mesh, since we make no such correction for a magnetic insulator."], "in_general": "The crystal is strained slightly along each independent direction, in the hybrid that relaxed it and its own magnetic order. Each cell's atoms are relaxed on a coarse k-mesh, and r²SCAN's change of stress on a fine one corrects for that, except in a magnetic or correlated insulator, or where a strain nearly closes r²SCAN's gap. The moduli are Hill's means at 0 K. The DFT code relaxes the crystal and each strained cell's atoms, and gives the stresses. Our own scripts combine them and fit the constants."}, "notes": ["The DFT code strained the relaxed crystal in r²SCANh. Its stresses aren't corrected for its coarse k-mesh, since we make no such correction for a magnetic insulator."], "structure": {"origin_choice": 2, "cell": {"a": 9.422, "c": 18.643}, "sites": [["Mn", "8b", 0, 0.25, 0.125], ["Mn", "16c", 0, 0, 0], ["Mn", "16e", 0.035, 0, 0.25], ["Mn", "16f", 0.2322, 0.4822, 0.125], ["Si", "8a", 0, 0.25, 0.375], ["O", "32g", 0.0773, 0.1338, 0.9252], ["O", "32g", 0.1037, 0.1002, 0.695], ["O", "32g", 0.145, 0.0724, 0.0567]], "relaxed_in": "r²SCANh", "starting_structure": "a measured one from the Crystallography Open Database"}, "values": {"bulk_modulus_in_GPa": 195, "shear_modulus_in_GPa": 76, "Young's_modulus_in_GPa": 201}, "notes_on_the_results": {"notes": ["Elastic constants in GPa (atoms relaxed under strains of about 1%, x along a and y in the plane of a and b): C₁₁ = 291, C₁₂ = 138, C₁₃ = 143, C₃₃ = 330, C₄₄ = 81.7, C₆₆ = 56.0.", "A polycrystal, by Hill's mean: bulk modulus 195 GPa, shear modulus 75.5 GPa, Young's modulus 201 GPa, Poisson's ratio 0.33."]}, "run_times": {"this_calculation": ["r²SCANh relaxation in a fixed cell for the elastic constants, 5 runs (80 atoms, 4 k-points, spin-polarised): from 2.2 min (4 steps) to 4.2 min (6 steps) on 32 vCPUs (Intel Xeon), summing to 17 min."]}}